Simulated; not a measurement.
{"formula": "Y8Sb3PTe4", "space_group": "R-3m", "property": "optical response and colour of a metal", "method": {"name": "r²SCAN+rVV10", "program": "dft", "known_error": "In our tests on 21 metals, its reflectance near 633 nm missed the measured one by 4 percentage points in the median, but by 19 to 28 in copper, TiN and AuAl₂, and in an earlier test by 38 in VN."}, "notes": ["The spectrum is that of independent particles, without local fields or spin–orbit coupling. The free electrons' damping isn't calculated, but taken as 0.1 eV. The transitions between bands are smeared by 0.1 eV, and their lifetimes, which would smooth peaks and dips, are left out.", "A reflectance is a flat surface's at normal incidence, and the colour is that of its mirror reflection in daylight. They and ε are means over polarisations. The film is free-standing and has that mean ε, and the sunlight is AM1.5G. The sphere is far smaller than the wavelength, and a value for a range is a mean over photon energy.", "The lowest plasmon is taken as the first energy at which ε₁ rises through zero with an ε₂ under 2, or under 5 if that zero is sharp. The strongest peak of energy loss can lie far higher. Over 8 eV ε₁ often grazes zero, so the plasmon can be many eV wide, and another zero could have counted. Its energy hasn't been tested against measurement."], "values": {"unscreened_plasma_energy_of_free_electrons_eV": 3.62, "least_unscreened_plasma_energy_over_polarisations_eV": 3.3, "polarisation_of_plasmon_and_onset": "across c", "lowest_plasmon_eV": 15.68, "interband_onset_eV": null, "reflectance_percent": {"450 nm": 32, "550 nm": 29, "633 nm": 25, "650 nm": 24}, "permittivity_at_633_nm": {"ε1": 6.2, "ε2": 4.6}, "interband_ε2": {"0.5 eV": 10, "0.75 eV": 7.8, "1 eV": 6.5, "1.25 eV": 3.4, "1.5 eV": 2.9, "2 eV": 4.6, "3 eV": 7.0, "5 eV": 9.6}, "colour_CIELAB": {"L*": 61, "a*": -4, "b*": -4, "C*": 5}, "sunlight_absorbed_by_an_opaque_piece_percent": 62, "daylight_through_a_10_nm_film_percent": 53, "width_of_hyperbolic_range_eV": 0.0, "absorption_of_a_small_sphere_in_water_um2_per_um3": {"400 to 700 nm": 12, "700 to 1350 nm": 15}, "mean_interband_ε2_from_800_to_2500_nm": 6.0}, "structure": {"cell": {"a": 8.603, "c": 21.308}, "sites": [["Y", "6c", 0, 0, 0.246], ["Y", "18h", 0.158, 0.842, 0.5754], ["Sb", "9d", 0.5, 0, 0.5], ["P", "3b", 0, 0, 0.5], ["Te", "3a", 0, 0, 0], ["Te", "9e", 0.5, 0, 0]], "relaxed_in": "r²SCAN+rVV10", "starting_structure": "a calculated one from the Alexandria database"}, "ground_state": {"method": "r²SCAN+rVV10", "program": "dft", "energy_above_hull_meV_per_atom": 20, "magnetic_order": "none"}, "notes_on_the_results": {"notes": ["The free electrons' plasma energy is 3.62 eV (3.8 across c and 3.3 along c). The plasmon is given for light polarised across c, where the crystal conducts best. That polarisation's ε₁ first rises through zero at 1.38 eV, but with an ε₂ of 2.9 that is too damped to count as a plasmon. With such a loss a zero counts only if its width is under a fifth of its energy, and this one's width is 0.30 eV. The lowest zero that is sharp, or has little loss, is the plasmon at 15.68 eV.", "Up to 8 eV, the mean ε₂ of the transitions between bands has a local peak of 10 at 5.4 eV. For light polarised across c, the ε₂ of the transitions between bands is already over 1 at 0.3 eV, the lowest energy that is looked at, so no onset is given. A clear window, in which it stays under 1 just above the plasmon, is looked for only where the plasmon lies under 5 eV.", "At 633 nm, depending on the polarisation, it reflects 24% across c and 26% along c, a contrast of 2 points.", "Between 0.5 and 5 eV, a small sphere of it in water absorbs with its most prominent peak at 1.23 eV, where its cross-section for each volume is 32 μm² per μm³ and ε is −3.1 + 3.4i for the polarisation that absorbs most. By 5 eV that cross-section has risen further, to 42. The sphere's plasmon needs ε₁ near −3.5 and a small ε₂.", "From 5.46 eV to 5.55 eV, ε₁ is negative for one polarisation and positive for another, and that is the widest of several such stretches. But to count as hyperbolic it has to be larger in size than ε₂ in both, and no such range is 0.05 eV wide. Within that stretch it comes nearest at 5.47 eV, where ε is −0.18 + 10i across c and 0.13 + 8.6i along c."]}, "run_times": {"this_property": ["r²SCAN+rVV10 single point with independent-particle optics (16 atoms, 5×5×5 k-mesh, 266 bands, k·p interpolation between the k-points): 60 s on 16 vCPUs (AMD EPYC)."]}}